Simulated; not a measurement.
{"formula": "Pd8Si2S", "space_group": "C2/m", "property": "Bader charges", "method": {"name": "r²SCAN, with Bader's analysis of the density", "program": "our DFT code", "known_error": "In our tests on over 100 crystals, our DFT code's and VASP's mean charges of an element differed by 0.01 e in the median, and by about 0.3 e at most, in perchlorates, where our DFT code's match a calculation with all the electrons."}, "notes": ["Sites are numbered by element in the order of the structure's list, and are given only where an element's atoms differ by 0.05 e or more.", "A Bader charge is not an oxidation state: in a salt it's usually smaller, and in an alloy it also counts how the atoms share the space.", "Our own script averages the atoms' charges, and gives any maximum of the density on a bond between two like atoms of a non-metal or metalloid to those atoms.", "Electrons between the atoms, as in an electride, count as an atom's unless the density has a maximum there."], "structure": {"cell": {"a": 14.679, "b": 3.942, "c": 5.823, "beta": 107.39}, "sites": [["Pd", "4i", 0.0923, 0, 0.4629], ["Pd", "4i", 0.1717, 0, 0.9696], ["Pd", "4i", 0.2932, 0, 0.6794], ["Pd", "4i", 0.4668, 0, 0.2211], ["Si", "4i", 0.3184, 0, 0.3013], ["S", "2a", 0, 0, 0]], "relaxed_in": "r²SCAN", "starting_structure": "a calculated one from the Alexandria database"}, "values": {"mean_charges_e": {"Pd": -0.2, "Si": 1.01, "S": -0.45}, "charges_of_unlike_sites_e": {"Pd1": -0.14, "Pd2": -0.23, "Pd3": -0.31, "Pd4": -0.1}, "mean_basin_volumes_Å3": {"Pd": 15.8, "Si": 9.7, "S": 15.2}}, "ground_state": {"method": "r²SCAN", "program": "our DFT code", "energy_above_hull_meV_per_atom": 53, "magnetic_order": "none"}, "run_times": {"this_property": ["Our DFT code, r²SCAN single point with Bader charges (11 atoms, 588 k-points): 23 s on 16 vCPUs (AMD EPYC)."]}}